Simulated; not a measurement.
{"pair": "Si–Br", "atomic_numbers": [14, 35], "series": ["Short-range repulsion between Si and another atom", "Short-range repulsion between Br and another atom"], "about": "The energy of two neutral atoms as they're pushed together, over that of the separate atoms in the same method. It sets how an ion scatters and slows in plasma etching, sputtering and implantation. Each value is that of the lowest electronic state found with the nuclei at rest. A real collision can be too fast to stay in that state, and can eject electrons, and in a solid the neighbours change the last few eV.", "method": "All-electron calculations in PySCF, spin-unrestricted, with scalar relativity (spin-free X2C), Gaussian nuclei, density fitting and no spin–orbit coupling. The basis is Dyall's uncontracted all-electron triple-zeta one, to which we added even-tempered diffuse functions, and d and f functions in its gaps. It has no counterpoise correction. Of the functionals, r²SCAN is the main one, and only ωB97M-V has a term for dispersion.", "search": "At each distance r²SCAN searched the spins and the numbers of filled σ, π, δ and φ orbitals, in the like double-zeta basis, with real orbitals and the symmetry C2v. It moved one electron at a time, tried the neighbouring distances' configurations and orbitals, and tried opposite spins on the two atoms. The other methods ranked up to twelve of its configurations within 2 eV of its lowest, in that basis. Its own lowest few and each of theirs were then run in the triple-zeta basis, where each method gives its lowest. They all start from r²SCAN's orbitals, so they can miss a state that it puts higher or lacks, as where Hartree–Fock would part the two spins further, or slide into another of the same symmetry. No solution's stability was tested, so one may be a saddle point, and too high. For each free atom, up to eight within 2 eV were run in every method. A d-block atom was also run from every high-spin filling of its s and d orbitals, and of their hybrids. Under about 100 eV, Hartree–Fock then made a like search of its own for the pair, and gives the lower of its two results. MP2 and CCSD(T) weren't run on that search's states.", "correlated_methods": "CCSD(T) is unrestricted MP2 in the triple-zeta basis, plus the difference between CCSD(T) and MP2 in the double-zeta one, without its highest empty orbitals. For the pair it's the lowest over the configurations that are lowest in r²SCAN, ωB97M-V or MP2. A run with an amplitude over 0.6 has broken down, and isn't counted, for the pair or for an atom. CCSD(T) also needs the same Hartree–Fock determinant in both bases. So under 100 eV it isn't given where a jump in the difference between their MP2 correlation energies suggests otherwise, as at about 0.2% of points. MP2 and CCSD(T) correlate the outer 11 of the 49 electrons, and are given only at distances where a gap still lies between those and the rest. In MP2 tests of four heavy pairs that freeze shallow shells, that raised the repulsion by up to 4% at 20 to 110 eV, and by up to 16% at a few eV.", "formulas": "ZBL, Kr–C and Molière aren't calculations of this pair. They're the general screened Coulomb formulas that simulators of sputtering and implantation use, with the last two on Firsov's screening length, as in SDTrimSP's manual (Mutzke et al., report IPP 2019-02).", "numerical_checks": "A sample of 89 pairs was searched again, about twice as widely. Atoms with open d shells are the hardest to search, and there is one such atom in 39 of those pairs, and two in 14. Of the sample's 1845 distances, the second search was over 0.05 eV lower at 5 (at worst by 0.08 eV, for Mg–La at 2.2 Å, or 4% of its energy of 2.11 eV), and the first at 4 (at worst by 0.12 eV, for Br–Zr at 2 Å, or 7.1% of its energy of -1.67 eV). At 24 test geometries of 12 pairs, a much finer grid, exact integrals on the same density, and dropping fewer nearly dependent functions each moved r²SCAN's repulsion by at most 0.004 eV, and at most 0.7%.", "lab_check": "This sort of pair hasn't been checked against measurements, which we have only for pairs of noble gases. Pairs of noble gases missed our check against 26 curves of 14 pairs, which were fitted to the scattering of fast beams between 1954 and 1974, and mostly come from one review (Leonas, Sov. Phys. Usp. 15, 266 (1973)). At the middles of those curves, from 0.4 to 78 eV, r²SCAN's closest approach is off by a mean 5.4% (the mark was 5%, the signed mean is +3.7% and the worst 13%), CCSD(T)'s by 5.4% and the ZBL formula's by 9.7%. In its changes between pairs, of a mean 0.61 Å, r²SCAN is off by 21% (the mark was a third), with the right sign in 219 of the 222 over 0.1 Å.", "free_atoms_in_r²SCAN": {"Si": {"spin": 2, "highest_filled_level_eV": -4.9}, "Br": {"spin": 1, "highest_filled_level_eV": -7.75}}, "energies_eV": [{"distance_Å": 0.2, "r²SCAN": 9269.9, "LDA": 9251.9, "PBE0": 9266.6, "ωB97M-V": 9270.8, "Hartree–Fock": 9281.0, "MP2": 9277.6, "CCSD(T)": 9278.5, "ZBL": 9062.4, "Kr–C": 9093.7, "Molière": 8808.8}, {"distance_Å": 0.25, "r²SCAN": 5774.3, "LDA": 5759.6, "PBE0": 5772.3, "ωB97M-V": 5776.3, "Hartree–Fock": 5786.4, "MP2": 5783.3, "CCSD(T)": 5784.2, "ZBL": 5622.5, "Kr–C": 5705.4, "Molière": 5630.2}, {"distance_Å": 0.3, "r²SCAN": 3750.7, "LDA": 3738.9, "PBE0": 3748.9, "ωB97M-V": 3752.4, "Hartree–Fock": 3758.9, "MP2": 3757.1, "CCSD(T)": 3757.9, "ZBL": 3689.7, "Kr–C": 3786.9, "Molière": 3841.2}, {"distance_Å": 0.35, "r²SCAN": 2549.7, "LDA": 2539.6, "PBE0": 2548.1, "ωB97M-V": 2550.9, "Hartree–Fock": 2556.1, "MP2": 2554.1, "CCSD(T)": 2554.6, "ZBL": 2524.1, "Kr–C": 2615.5, "Molière": 2743.7}, {"distance_Å": 0.4, "r²SCAN": 1811.0, "LDA": 1802.0, "PBE0": 1809.6, "ωB97M-V": 1812.2, "Hartree–Fock": 1817.0, "MP2": 1814.8, "CCSD(T)": 1815.3, "ZBL": 1783.8, "Kr–C": 1861.5, "Molière": 2025.4}, {"distance_Å": 0.45, "r²SCAN": 1335.7, "LDA": 1327.3, "PBE0": 1334.5, "ωB97M-V": 1336.6, "Hartree–Fock": 1342.1, "MP2": 1339.6, "CCSD(T)": 1340.3, "ZBL": 1294.1, "Kr–C": 1356.9, "Molière": 1531.8}, {"distance_Å": 0.5, "r²SCAN": 1006.5, "LDA": 999.0, "PBE0": 1005.8, "ωB97M-V": 1007.5, "Hartree–Fock": 1014.0, "MP2": 1011.5, "CCSD(T)": 1012.1, "ZBL": 959.3, "Kr–C": 1008.8, "Molière": 1179.6}, {"distance_Å": 0.6, "r²SCAN": 570.6, "LDA": 565.7, "PBE0": 570.3, "ωB97M-V": 571.6, "Hartree–Fock": 574.9, "MP2": 573.1, "CCSD(T)": 573.4, "ZBL": 554.7, "Kr–C": 584.8, "Molière": 726.8}, {"distance_Å": 0.7, "r²SCAN": 333.9, "LDA": 330.1, "PBE0": 333.8, "ωB97M-V": 334.4, "Hartree–Fock": 337.2, "MP2": 335.2, "CCSD(T)": 335.3, "ZBL": 337.9, "Kr–C": 356.5, "Molière": 463.7}, {"distance_Å": 0.8, "r²SCAN": 208.2, "LDA": 205.2, "PBE0": 208.2, "ωB97M-V": 208.7, "Hartree–Fock": 211.2, "MP2": 209.3, "CCSD(T)": 209.4, "ZBL": 213.9, "Kr–C": 225.8, "Molière": 302.8}, {"distance_Å": 0.9, "r²SCAN": 136.6, "LDA": 134.0, "PBE0": 136.6, "ωB97M-V": 137.0, "Hartree–Fock": 139.5, "MP2": 137.7, "CCSD(T)": 137.8, "ZBL": 139.5, "Kr–C": 147.4, "Molière": 201.2}, {"distance_Å": 1.0, "r²SCAN": 92.01, "LDA": 89.76, "PBE0": 92.04, "ωB97M-V": 92.31, "Hartree–Fock": 94.77, "MP2": 93.09, "CCSD(T)": 93.26, "ZBL": 93.15, "Kr–C": 98.41, "Molière": 135.4}, {"distance_Å": 1.1, "r²SCAN": 61.87, "LDA": 59.84, "PBE0": 61.86, "ωB97M-V": 62.06, "Hartree–Fock": 64.5, "MP2": 62.85, "CCSD(T)": 63.05, "ZBL": 63.48, "Kr–C": 66.92, "Molière": 92.04}, {"distance_Å": 1.2, "r²SCAN": 40.61, "LDA": 38.78, "PBE0": 40.58, "ωB97M-V": 40.73, "Hartree–Fock": 43.06, "MP2": 41.42, "CCSD(T)": 41.64, "ZBL": 44.03, "Kr–C": 46.16, "Molière": 63.1}, {"distance_Å": 1.3, "r²SCAN": 25.61, "LDA": 24.01, "PBE0": 25.59, "ωB97M-V": 25.69, "Hartree–Fock": 27.85, "MP2": 26.24, "CCSD(T)": 26.47, "ZBL": 31.02, "Kr–C": 32.21, "Molière": 43.57}, {"distance_Å": 1.4, "r²SCAN": 15.22, "LDA": 13.84, "PBE0": 15.22, "ωB97M-V": 15.3, "Hartree–Fock": 17.27, "MP2": 15.7, "CCSD(T)": 15.93, "ZBL": 22.17, "Kr–C": 22.67, "Molière": 30.26}, {"distance_Å": 1.5, "r²SCAN": 8.172, "LDA": 6.972, "PBE0": 8.185, "ωB97M-V": 8.243, "Hartree–Fock": 10.06, "MP2": 8.539, "CCSD(T)": 8.765, "ZBL": 16.05, "Kr–C": 16.08, "Molière": 21.12}, {"distance_Å": 1.6, "r²SCAN": 3.471, "LDA": 2.419, "PBE0": 3.5, "ωB97M-V": 3.546, "Hartree–Fock": 5.226, "MP2": 3.76, "CCSD(T)": 3.976, "ZBL": 11.77, "Kr–C": 11.47, "Molière": 14.81}, {"distance_Å": 1.8, "r²SCAN": -1.566, "LDA": -2.422, "PBE0": -1.519, "ωB97M-V": -1.481, "Hartree–Fock": 0.011, "MP2": -1.363, "CCSD(T)": -1.175, "ZBL": 6.535, "Kr–C": 5.925, "Molière": 7.366}, {"distance_Å": 2.0, "r²SCAN": -3.475, "LDA": -4.226, "PBE0": -3.419, "ωB97M-V": -3.38, "Hartree–Fock": -2.001, "MP2": -3.294, "CCSD(T)": -3.136, "ZBL": 3.771, "Kr–C": 3.106, "Molière": 3.709}], "closest_approach": {"about": "The turning point of a head-on collision with that energy in the centre-of-mass frame, by interpolating each method's energies.", "values": [{"energy_eV": 1, "distance_Å": {"r²SCAN": 1.676, "LDA": 1.643, "PBE0": 1.677, "ωB97M-V": 1.679, "Hartree–Fock": 1.744, "MP2": 1.685, "CCSD(T)": 1.692, "ZBL": 2.534, "Kr–C": 2.359, "Molière": 2.39}, "formulas'_errors_in_%_of_r²SCAN's_distance": {"ZBL": 51.2, "Kr–C": 40.8, "Molière": 42.6}, "of_the_methods_but_Hartree–Fock": {"spread_in_%_of_r²SCAN's_distance": 3.0, "against_ZBL": "all stop the atoms closer together"}}, {"energy_eV": 3, "distance_Å": {"r²SCAN": 1.613, "LDA": 1.584, "PBE0": 1.614, "ωB97M-V": 1.615, "Hartree–Fock": 1.664, "MP2": 1.621, "CCSD(T)": 1.627, "ZBL": 2.087, "Kr–C": 2.011, "Molière": 2.062}, "formulas'_errors_in_%_of_r²SCAN's_distance": {"ZBL": 29.4, "Kr–C": 24.7, "Molière": 27.9}, "of_the_methods_but_Hartree–Fock": {"spread_in_%_of_r²SCAN's_distance": 2.6, "against_ZBL": "all stop the atoms closer together"}}, {"energy_eV": 10, "distance_Å": {"r²SCAN": 1.47, "LDA": 1.451, "PBE0": 1.47, "ωB97M-V": 1.471, "Hartree–Fock": 1.501, "MP2": 1.476, "CCSD(T)": 1.48, "ZBL": 1.654, "Kr–C": 1.641, "Molière": 1.712}, "formulas'_errors_in_%_of_r²SCAN's_distance": {"ZBL": 12.5, "Kr–C": 11.6, "Molière": 16.5}, "of_the_methods_but_Hartree–Fock": {"spread_in_%_of_r²SCAN's_distance": 2.0, "against_ZBL": "all stop the atoms closer together"}}, {"energy_eV": 30, "distance_Å": {"r²SCAN": 1.267, "LDA": 1.255, "PBE0": 1.267, "ωB97M-V": 1.267, "Hartree–Fock": 1.283, "MP2": 1.272, "CCSD(T)": 1.273, "ZBL": 1.31, "Kr–C": 1.32, "Molière": 1.402}, "formulas'_errors_in_%_of_r²SCAN's_distance": {"ZBL": 3.4, "Kr–C": 4.2, "Molière": 10.7}, "of_the_methods_but_Hartree–Fock": {"spread_in_%_of_r²SCAN's_distance": 1.4, "against_ZBL": "all stop the atoms closer together"}}, {"energy_eV": 100, "distance_Å": {"r²SCAN": 0.979, "LDA": 0.973, "PBE0": 0.979, "ωB97M-V": 0.98, "Hartree–Fock": 0.986, "MP2": 0.982, "CCSD(T)": 0.982, "ZBL": 0.982, "Kr–C": 0.996, "Molière": 1.078}, "formulas'_errors_in_%_of_r²SCAN's_distance": {"ZBL": 0.3, "Kr–C": 1.7, "Molière": 10.2}, "of_the_methods_but_Hartree–Fock": {"spread_in_%_of_r²SCAN's_distance": 0.9, "against_ZBL": "all stop the atoms closer together"}}, {"energy_eV": 300, "distance_Å": {"r²SCAN": 0.722, "LDA": 0.719, "PBE0": 0.722, "ωB97M-V": 0.722, "Hartree–Fock": 0.724, "MP2": 0.722, "CCSD(T)": 0.723, "ZBL": 0.725, "Kr–C": 0.737, "Molière": 0.802}, "formulas'_errors_in_%_of_r²SCAN's_distance": {"ZBL": 0.5, "Kr–C": 2.1, "Molière": 11.2}, "of_the_methods_but_Hartree–Fock": {"spread_in_%_of_r²SCAN's_distance": 0.5, "against_ZBL": "all stop the atoms closer together"}}, {"energy_eV": 1000, "distance_Å": {"r²SCAN": 0.501, "LDA": 0.4998, "PBE0": 0.501, "ωB97M-V": 0.501, "Hartree–Fock": 0.502, "MP2": 0.502, "CCSD(T)": 0.502, "ZBL": 0.4929, "Kr–C": 0.502, "Molière": 0.533}, "formulas'_errors_in_%_of_r²SCAN's_distance": {"ZBL": -1.7, "Kr–C": 0.1, "Molière": 6.4}, "of_the_methods_but_Hartree–Fock": {"spread_in_%_of_r²SCAN's_distance": 0.5, "against_ZBL": "all stop the atoms farther apart"}}, {"energy_eV": 3000, "distance_Å": {"r²SCAN": 0.3282, "LDA": 0.3277, "PBE0": 0.3281, "ωB97M-V": 0.3283, "Hartree–Fock": 0.3285, "MP2": 0.3284, "CCSD(T)": 0.3285, "ZBL": 0.3267, "Kr–C": 0.3309, "Molière": 0.3362}, "formulas'_errors_in_%_of_r²SCAN's_distance": {"ZBL": -0.5, "Kr–C": 0.8, "Molière": 2.4}, "of_the_methods_but_Hartree–Fock": {"spread_in_%_of_r²SCAN's_distance": 0.2, "against_ZBL": "all stop the atoms farther apart"}}]}, "momentum_transfer_cross_section": {"about": "The classical scattering integral of 1 − cos θ over the impact area, at that energy in the centre-of-mass frame, by our own quadrature. A calculated curve counts only where it's positive, so the pair's attraction is left out. The nuclear stopping is the energy that the moving atom loses to one at rest, integrated over the impact area, and so is that area times half its loss in a head-on collision. It's for the elements' mean masses, and leaves out electronic stopping.", "values": [{"energy_eV": 100, "area_Å²": {"r²SCAN": 3.65, "LDA": 3.6, "PBE0": 3.65, "ωB97M-V": 3.65, "Hartree–Fock": 3.71, "MP2": 3.67, "CCSD(T)": 3.68, "ZBL": 3.63, "Kr–C": 3.73, "Molière": 4.32}, "formulas'_errors_in_%_of_r²SCAN's_area": {"ZBL": -0.6, "Kr–C": 2.3, "Molière": 18.4}, "nuclear_stopping": {"Si on Br": {"energy_in_the_laboratory_eV": 135, "eV_Å²": {"r²SCAN": 190.0, "ZBL": 189.0}}, "Br on Si": {"energy_in_the_laboratory_eV": 385, "eV_Å²": {"r²SCAN": 540.0, "ZBL": 537.0}}}}, {"energy_eV": 300, "area_Å²": {"r²SCAN": 2.05, "LDA": 2.03, "PBE0": 2.05, "ωB97M-V": 2.05, "Hartree–Fock": 2.07, "MP2": 2.06, "CCSD(T)": 2.06, "ZBL": 2.05, "Kr–C": 2.12, "Molière": 2.51}, "formulas'_errors_in_%_of_r²SCAN's_area": {"ZBL": -0.2, "Kr–C": 3.1, "Molière": 22.3}, "nuclear_stopping": {"Si on Br": {"energy_in_the_laboratory_eV": 405, "eV_Å²": {"r²SCAN": 320.0, "ZBL": 320.0}}, "Br on Si": {"energy_in_the_laboratory_eV": 1154, "eV_Å²": {"r²SCAN": 911.0, "ZBL": 910.0}}}}, {"energy_eV": 1000, "area_Å²": {"r²SCAN": 1.01, "LDA": 1.01, "PBE0": 1.01, "ωB97M-V": 1.02, "Hartree–Fock": 1.02, "MP2": 1.02, "CCSD(T)": 1.02, "ZBL": 0.992, "Kr–C": 1.03, "Molière": 1.2}, "formulas'_errors_in_%_of_r²SCAN's_area": {"ZBL": -2.2, "Kr–C": 1.3, "Molière": 17.8}, "nuclear_stopping": {"Si on Br": {"energy_in_the_laboratory_eV": 1351, "eV_Å²": {"r²SCAN": 527.0, "ZBL": 516.0}}, "Br on Si": {"energy_in_the_laboratory_eV": 3845, "eV_Å²": {"r²SCAN": 1500.0, "ZBL": 1470.0}}}}, {"energy_eV": 3000, "area_Å²": {"r²SCAN": 0.469, "LDA": 0.467, "PBE0": 0.468, "ωB97M-V": 0.469, "Hartree–Fock": 0.47, "MP2": 0.47, "CCSD(T)": 0.47, "ZBL": 0.461, "Kr–C": 0.476, "Molière": 0.515}, "formulas'_errors_in_%_of_r²SCAN's_area": {"ZBL": -1.7, "Kr–C": 1.5, "Molière": 10.0}, "nuclear_stopping": {"Si on Br": {"energy_in_the_laboratory_eV": 4054, "eV_Å²": {"r²SCAN": 731.0, "ZBL": 719.0}}, "Br on Si": {"energy_in_the_laboratory_eV": 11535, "eV_Å²": {"r²SCAN": 2080.0, "ZBL": 2040.0}}}}]}, "electronic_states": {"about": "In r²SCAN. The screening is the energy as a share of the bare nuclei's repulsion. The spin is the excess of electrons with one spin over those with the other, or 2S. Where S² is well over S(S + 1), the determinant mixes several spin states, and its spin needn't be the true ground state's. Other methods' spins are given where their lowest configuration's differs. A dipole is positive if the second atom's end is. The next configuration's energy is over the lowest's, and is given only where one that was run lies within 1 eV. It has to differ in its numbers of σ, π, δ or φ electrons, or of doubly filled orbitals.", "values": [{"distance_Å": 0.2, "screening": 0.263, "electrons": "21 σ, 20 π, 8 δ", "spin": 1, "S²": 0.75, "highest_filled_level_eV": -4.29, "dipole_D": -0.17, "starts_tried": 8}, {"distance_Å": 0.25, "screening": 0.205, "electrons": "21 σ, 22 π, 6 δ", "spin": 5, "S²": 8.75, "highest_filled_level_eV": -3.95, "dipole_D": -0.78, "starts_tried": 18}, {"distance_Å": 0.3, "screening": 0.159, "electrons": "21 σ, 22 π, 6 δ", "spin": 5, "S²": 8.75, "highest_filled_level_eV": -3.28, "dipole_D": -1.01, "next_configuration_eV": 0.51, "starts_tried": 19}, {"distance_Å": 0.35, "screening": 0.126, "electrons": "22 σ, 22 π, 5 δ", "spin": 3, "S²": 3.76, "highest_filled_level_eV": -4.42, "dipole_D": -0.34, "next_configuration_eV": 0.76, "starts_tried": 16}, {"distance_Å": 0.4, "screening": 0.103, "electrons": "22 σ, 22 π, 5 δ", "spin": 3, "S²": 3.76, "highest_filled_level_eV": -3.93, "dipole_D": -0.24, "next_configuration_eV": 0.52, "starts_tried": 16}, {"distance_Å": 0.45, "screening": 0.0852, "electrons": "22 σ, 21 π, 6 δ", "spin": 3, "S²": 3.76, "highest_filled_level_eV": -3.07, "dipole_D": 1.35, "next_configuration_eV": 0.06, "starts_tried": 21}, {"distance_Å": 0.5, "screening": 0.0713, "electrons": "22 σ, 21 π, 6 δ", "spin": 3, "S²": 3.76, "highest_filled_level_eV": -2.54, "dipole_D": 1.05, "next_configuration_eV": 0.23, "starts_tried": 22}, {"distance_Å": 0.6, "screening": 0.0485, "electrons": "23 σ, 21 π, 5 δ", "spin": 3, "S²": 3.76, "highest_filled_level_eV": -2.67, "dipole_D": 1.78, "next_configuration_eV": 0.41, "starts_tried": 25}, {"distance_Å": 0.7, "screening": 0.0331, "electrons": "24 σ, 20 π, 5 δ", "spin": 1, "S²": 0.75, "highest_filled_level_eV": -2.51, "dipole_D": 2.69, "next_configuration_eV": 0.13, "starts_tried": 20}, {"distance_Å": 0.8, "screening": 0.0236, "electrons": "24 σ, 21 π, 4 δ", "spin": 1, "S²": 0.81, "highest_filled_level_eV": -2.55, "dipole_D": 3.58, "next_configuration_eV": 0.41, "starts_tried": 14}, {"distance_Å": 0.9, "screening": 0.0174, "electrons": "24 σ, 21 π, 4 δ", "spin": 1, "S²": 0.78, "highest_filled_level_eV": -2.49, "dipole_D": 3.68, "next_configuration_eV": 1.0, "starts_tried": 14}, {"distance_Å": 1.0, "screening": 0.013, "electrons": "24 σ, 21 π, 4 δ", "spin": 1, "S²": 0.77, "highest_filled_level_eV": -2.44, "dipole_D": 3.61, "starts_tried": 12}, {"distance_Å": 1.1, "screening": 0.00965, "electrons": "24 σ, 21 π, 4 δ", "spin": 1, "S²": 0.77, "highest_filled_level_eV": -2.43, "dipole_D": 3.48, "starts_tried": 11}, {"distance_Å": 1.2, "screening": 0.00691, "electrons": "24 σ, 21 π, 4 δ", "spin": 1, "S²": 0.76, "highest_filled_level_eV": -2.47, "dipole_D": 3.34, "starts_tried": 10}, {"distance_Å": 1.3, "screening": 0.00472, "electrons": "24 σ, 21 π, 4 δ", "spin": 1, "S²": 0.76, "highest_filled_level_eV": -2.58, "dipole_D": 3.19, "starts_tried": 10}, {"distance_Å": 1.4, "screening": 0.00302, "electrons": "24 σ, 21 π, 4 δ", "spin": 1, "S²": 0.76, "highest_filled_level_eV": -2.74, "dipole_D": 3.01, "starts_tried": 7}, {"distance_Å": 1.5, "screening": 0.00174, "electrons": "24 σ, 21 π, 4 δ", "spin": 1, "S²": 0.76, "highest_filled_level_eV": -2.93, "dipole_D": 2.77, "starts_tried": 7}, {"distance_Å": 1.6, "screening": 0.000787, "electrons": "24 σ, 21 π, 4 δ", "spin": 1, "S²": 0.76, "highest_filled_level_eV": -3.14, "dipole_D": 2.47, "starts_tried": 7}, {"distance_Å": 1.8, "screening": -0.0004, "electrons": "24 σ, 21 π, 4 δ", "spin": 1, "S²": 0.76, "highest_filled_level_eV": -3.58, "dipole_D": 1.67, "starts_tried": 7}, {"distance_Å": 2.0, "screening": -0.000985, "electrons": "24 σ, 21 π, 4 δ", "spin": 1, "S²": 0.76, "highest_filled_level_eV": -4.02, "dipole_D": 0.67, "starts_tried": 7}]}, "convergence_with_the_basis": [{"distance_Å": 0.35, "r²SCAN_eV": {"double_zeta": 2576.1, "triple_zeta": 2549.7, "quadruple_zeta": 2547.5}, "triple_over_quadruple_in_%": 0.1}, {"distance_Å": 0.7, "r²SCAN_eV": {"double_zeta": 335.8, "triple_zeta": 333.9, "quadruple_zeta": 333.6}, "triple_over_quadruple_in_%": 0.1}, {"distance_Å": 1.3, "r²SCAN_eV": {"double_zeta": 25.77, "triple_zeta": 25.61, "quadruple_zeta": 25.58}, "triple_over_quadruple_in_%": 0.1}, {"distance_Å": 1.6, "r²SCAN_eV": {"double_zeta": 3.566, "triple_zeta": 3.471, "quadruple_zeta": 3.457}, "triple_over_quadruple_in_%": 0.4}], "against_VASP": {"about": "How close VASP's PAW files can come. These are other runs than those above: r²SCAN without spin and with Fermi smearing of 0.3 eV, for the pair and its atoms, so that both codes treat spin and occupations alike. The values are free energies. VASP had its PBE-made files, a cubic box of 11 Å and the stated cutoff. Its error is against PySCF with all electrons, and includes those of its frozen cores, its overlapping spheres, its cutoff and its box, and that of PySCF's basis. The box's reached 3.5% in tests with Cs, at 3 eV. VASP's error is given as a percentage only where the all-electron repulsion is over 3 eV. A null is a run that didn't converge or finish, as VASP's may not where its spheres overlap far.", "values": [{"distance_Å": 0.8, "all_electrons_eV": 208.1, "VASP_eV": {"Si and Br at 400 eV": 186.8, "Si_sv_GW and Br_GW at 900 eV": 177.5}, "error_in_%": {"Si and Br at 400 eV": -10.2, "Si_sv_GW and Br_GW at 900 eV": -14.7}}, {"distance_Å": 0.9, "all_electrons_eV": 136.5, "VASP_eV": {"Si and Br at 400 eV": 136.4, "Si_sv_GW and Br_GW at 900 eV": 119.0}, "error_in_%": {"Si and Br at 400 eV": -0.1, "Si_sv_GW and Br_GW at 900 eV": -12.8}}, {"distance_Å": 1.0, "all_electrons_eV": 91.94, "VASP_eV": {"Si and Br at 400 eV": 96.64, "Si_sv_GW and Br_GW at 900 eV": 81.66}, "error_in_%": {"Si and Br at 400 eV": 5.1, "Si_sv_GW and Br_GW at 900 eV": -11.2}}, {"distance_Å": 1.1, "all_electrons_eV": 61.78, "VASP_eV": {"Si and Br at 400 eV": 65.45, "Si_sv_GW and Br_GW at 900 eV": 56.67}, "error_in_%": {"Si and Br at 400 eV": 5.9, "Si_sv_GW and Br_GW at 900 eV": -8.3}}, {"distance_Å": 1.2, "all_electrons_eV": 40.51, "VASP_eV": {"Si and Br at 400 eV": 42.24, "Si_sv_GW and Br_GW at 900 eV": 38.7}, "error_in_%": {"Si and Br at 400 eV": 4.3, "Si_sv_GW and Br_GW at 900 eV": -4.5}}, {"distance_Å": 1.3, "all_electrons_eV": 25.5, "VASP_eV": {"Si and Br at 400 eV": 25.99, "Si_sv_GW and Br_GW at 900 eV": 25.27}, "error_in_%": {"Si and Br at 400 eV": 1.9, "Si_sv_GW and Br_GW at 900 eV": -0.9}}, {"distance_Å": 1.4, "all_electrons_eV": 15.12, "VASP_eV": {"Si and Br at 400 eV": 15.1, "Si_sv_GW and Br_GW at 900 eV": 15.33}, "error_in_%": {"Si and Br at 400 eV": -0.1, "Si_sv_GW and Br_GW at 900 eV": 1.4}}, {"distance_Å": 1.5, "all_electrons_eV": 8.066, "VASP_eV": {"Si and Br at 400 eV": 7.939, "Si_sv_GW and Br_GW at 900 eV": 8.245}, "error_in_%": {"Si and Br at 400 eV": -1.6, "Si_sv_GW and Br_GW at 900 eV": 2.2}}, {"distance_Å": 1.6, "all_electrons_eV": 3.373, "VASP_eV": {"Si and Br at 400 eV": 3.269, "Si_sv_GW and Br_GW at 900 eV": 3.444}, "error_in_%": {"Si and Br at 400 eV": -3.1, "Si_sv_GW and Br_GW at 900 eV": 2.1}}, {"distance_Å": 1.8, "all_electrons_eV": -1.642, "VASP_eV": {"Si and Br at 400 eV": -1.686, "Si_sv_GW and Br_GW at 900 eV": -1.647}}, {"distance_Å": 2.0, "all_electrons_eV": -3.526, "VASP_eV": {"Si and Br at 400 eV": -3.55, "Si_sv_GW and Br_GW at 900 eV": -3.542}}]}, "run_times": ["a free atom's levels in PySCF, in r²SCAN and then Hartree–Fock, to choose its frozen core, 2 runs (1 atoms): 2 to 5 s each on 16 vCPUs (AMD EPYC).", "all-electron runs of a free atom in PySCF: a search of its configurations in r²SCAN, and then LDA, PBE0, ωB97M-V, Hartree–Fock, MP2 and CCSD(T), 2 runs (1 atoms): 9 to 47 s each on 16 vCPUs (AMD EPYC).", "all-electron runs of the pair at each distance in PySCF: a search of its configurations in r²SCAN, and then LDA, PBE0, ωB97M-V, Hartree–Fock, MP2 and CCSD(T) (2 atoms): 975 s on 32 vCPUs (AMD EPYC).", "a search of the pair's configurations, in all-electron Hartree–Fock in PySCF (2 atoms): 247 s on 16 vCPUs (AMD EPYC).", "all-electron r²SCAN single points without spin in PySCF, of the pair and its atoms (2 atoms): 46 s on 16 vCPUs (AMD EPYC)."]}